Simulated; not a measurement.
{"formula": "K3V(O2)4", "space_group": "I-42m", "property": "phonon spectrum", "method": {"name": "harmonic phonons by finite displacements in r²SCAN", "program": "The DFT code for the forces and phonopy 4.13 for the interpolation, with our own scripts for the force constants and sums", "known_error": "In our tests of r²SCAN on insulators without moments, the highest optical frequency at Γ, without any longitudinal shift, was typically 1.3% from the measured one (91 crystals) and the entropy at 298 K 1.2% (62), with nine in ten within about 6 and 4%, but one soft polar mode was 30% too low."}, "notes": ["The force constants are from frozen waves at 4 distinct wavevectors, on a superlattice that is at least 12 Å across.", "The LO–TO splitting is from Born charges and ε∞ found by perturbation theory with r²SCAN.", "The sums over the modes are given whether or not the crystal survives to each temperature, and leave out anharmonicity and thermal expansion.", "An instability between the calculated wavevectors could be missed, as could a weak one to a uniform strain.", "The Debye temperature is that of a Debye spectrum with the same mean frequency, and can lie far from the usual one, which rests on the sound waves.", "The dispersion's lines are in the reciprocal axes of the conventional cell, and run from Γ up to the wave that doubles the primitive cell. A point with * is interpolated, which is least sure for the lowest branches, and can make a real mode imaginary. At ζ = 0 the longitudinal modes have their shift for that direction.", "Wavevectors q are in the reciprocal axes of the conventional cell.", "The remaining notes are on the crystal's structure and ground state.", "The gap in r²SCAN is typically 20 to 30% too narrow, by our tests."], "values": {"has_imaginary_modes": false, "highest_frequency_cm-1": 965, "optical_frequencies_at_gamma_cm-1": [52, 84, 84, 96, 108, 132, 132, 141, 165, 165, 178, 178, 231, 248, 248, 279, 309, 311, 341, 341, 344, 353, 353, 406, 468, 523, 571, 571, 616, 931, 931, 931, 965], "frequencies_at_zone_boundary_cm-1": {"q = (0, 0, 1)": [22, 53, 53, 79, 79, 104, 107, 113, 113, 116, 146, 156, 156, 167, 167, 234, 248, 248, 277, 307, 321, 330, 330, 347, 354, 354, 400, 485, 526, 588, 588, 632, 934, 935, 935, 963], "q = (1/2, 1/2, 0)": [33, 59, 70, 80, 92, 102, 121, 123, 127, 137, 138, 141, 141, 165, 176, 236, 242, 243, 293, 307, 313, 333, 342, 350, 350, 357, 423, 469, 525, 575, 603, 617, 932, 934, 940, 964], "q = (1/2, 0, 1/2)": [59, 59, 66, 74, 92, 99, 114, 116, 125, 130, 134, 144, 163, 168, 171, 234, 244, 246, 286, 311, 312, 337, 339, 348, 350, 369, 407, 470, 524, 580, 585, 631, 932, 934, 940, 964]}, "dispersion_cm-1": {"(ζ, 0, 0)": {"ζ = 0": [0, 0, 0, 52, 84, 85, 96, 108, 132, 139, 141, 165, 177, 178, 205, 231, 248, 248, 279, 309, 311, 341, 344, 345, 353, 374, 406, 468, 523, 571, 613, 616, 931, 931, 945, 965], "ζ = 1/2*": [25, 57, 61, 75, 90, 92, 114, 122, 127, 133, 134, 153, 157, 166, 171, 233, 244, 246, 286, 311, 313, 333, 339, 348, 348, 368, 406, 472, 525, 580, 602, 621, 932, 934, 941, 964], "ζ = 1": [22, 53, 53, 79, 79, 104, 107, 113, 113, 116, 146, 156, 156, 167, 167, 234, 248, 248, 277, 307, 321, 330, 330, 347, 354, 354, 400, 485, 526, 588, 588, 632, 934, 935, 935, 963]}, "(ζ, ζ, 0)": {"ζ = 0": [0, 0, 0, 52, 84, 85, 96, 108, 132, 139, 141, 165, 177, 178, 205, 231, 248, 248, 279, 309, 311, 341, 344, 345, 353, 374, 406, 468, 523, 571, 613, 616, 931, 931, 945, 965], "ζ = 1/4*": [35, 45, 57, 73, 83, 89, 105, 118, 133, 135, 139, 147, 165, 168, 191, 233, 245, 245, 287, 308, 312, 340, 341, 348, 355, 358, 418, 468, 524, 573, 608, 616, 932, 932, 943, 965], "ζ = 1/2": [33, 59, 70, 80, 92, 102, 121, 123, 127, 137, 138, 141, 141, 165, 176, 236, 242, 243, 293, 307, 313, 333, 342, 350, 350, 357, 423, 469, 525, 575, 603, 617, 932, 934, 940, 964]}, "(0, 0, ζ)": {"ζ = 0": [0, 0, 0, 84, 84, 85, 96, 108, 132, 132, 165, 165, 178, 178, 187, 231, 248, 248, 279, 309, 311, 341, 341, 344, 353, 353, 406, 468, 523, 571, 571, 649, 931, 931, 940, 965], "ζ = 1/2*": [40, 40, 66, 72, 72, 83, 109, 110, 127, 127, 151, 165, 165, 171, 171, 237, 248, 248, 278, 310, 315, 334, 334, 345, 355, 355, 403, 479, 524, 579, 579, 639, 933, 933, 936, 965], "ζ = 1": [22, 53, 53, 79, 79, 104, 107, 113, 113, 116, 146, 156, 156, 167, 167, 234, 248, 248, 277, 307, 321, 330, 330, 347, 354, 354, 400, 485, 526, 588, 588, 632, 934, 935, 935, 963]}}, "density_of_states": {"bin_width_cm-1": 50, "percent_of_modes": [3, 14, 16, 9, 8, 3, 14, 5, 3, 3, 3, 5, 3, 0, 0, 0, 0, 0, 8, 3]}, "mean_frequency_cm-1": 334, "mean_frequency_by_element_cm-1": {"K": 125, "V": 391, "O": 406}, "debye_temperature_of_the_mean_frequency_K": 641, "widest_gap_cm-1": 282, "branch_groups": [{"branches": 15, "range_cm-1": [0, 205], "kinetic_energy_percent": {"K": 57, "O": 37}}, {"branches": 3, "range_cm-1": [231, 248], "kinetic_energy_percent": {"O": 88}}, {"branches": 1, "range_cm-1": [277, 293], "kinetic_energy_percent": {"O": 90}}, {"branches": 2, "range_cm-1": [307, 321], "kinetic_energy_percent": {"O": 89}}, {"branches": 5, "range_cm-1": [330, 374], "kinetic_energy_percent": {"O": 92}}, {"branches": 1, "range_cm-1": [400, 423], "kinetic_energy_percent": {"O": 99}}, {"branches": 1, "range_cm-1": [467, 485], "kinetic_energy_percent": {"O": 100}}, {"branches": 1, "range_cm-1": [523, 526], "kinetic_energy_percent": {"O": 100}}, {"branches": 3, "range_cm-1": [571, 649], "kinetic_energy_percent": {"O": 52, "V": 48}}, {"branches": 3, "range_cm-1": [931, 945], "kinetic_energy_percent": {"O": 99}}, {"branches": 1, "range_cm-1": [963, 965], "kinetic_energy_percent": {"O": 100}}], "zero_point_energy_meV_per_atom": 62.2, "vibrational_free_energy_meV_per_atom": {"50 K": 62, "100 K": 59, "200 K": 46, "298 K": 24, "600 K": -78, "1000 K": -269}, "vibrational_entropy_J_per_K_mol_atoms": {"50 K": 2.7, "100 K": 8.0, "200 K": 17.3, "298 K": 24.5, "600 K": 39.6, "1000 K": 51.7}, "isochoric_heat_capacity_J_per_K_mol_atoms": {"50 K": 5.0, "100 K": 10.4, "200 K": 16.5, "298 K": 19.5, "600 K": 23.1, "1000 K": 24.2}, "isochoric_specific_heat_at_298_K_J_per_g_K": 0.792, "mean_on_site_force_constant_N_per_m": {"K": 44, "V": 616, "O": 227}, "rms_displacement_along_one_axis_at_298_K_Å": {"K": 0.167, "V": 0.093, "O": 0.132}, "rms_displacement_along_one_axis_at_0_K_Å": {"K": 0.067, "V": 0.041, "O": 0.068}, "rms_displacement_by_axis_at_298_K_Å": {"K": {"c": 0.221, "perpendicular to c": 0.131}, "V": {"c": 0.095, "perpendicular to c": 0.092}, "O": {"c": 0.133, "perpendicular to c": 0.132}}}, "measured": ["Measured: highest zone-centre phonon 888 cm⁻¹ (powder, room-temperature Raman)."], "structure": {"cell": {"a": 6.703, "c": 7.592}, "sites": [["K", "2a", 0, 0, 0], ["K", "4d", 0, 0.5, 0.25], ["V", "2b", 0, 0, 0.5], ["O", "8i", 0.135, 0.135, 0.3162], ["O", "8i", 0.2043, 0.2043, 0.4866]], "relaxed_in": "r²SCAN", "starting_structure": "a calculated one from the Materials Cloud three-dimensional crystals database, as copied in the data set Massive Atomic Diversity"}, "ground_state": {"method": "r²SCAN", "program": "dft", "energy_above_hull_meV_per_atom": 159, "magnetic_order": "none"}, "notes_on_the_results": {"notes": ["The optical frequencies at Γ are without the shift of the longitudinal modes, which takes none above the highest.", "The zone's boundary is listed only where a wave doubles the cell. The softest mode there has 92% of its kinetic energy on K, and moves the atoms mostly along c. K moves furthest."]}, "run_times": {"this_property": ["r²SCAN single point, 15 runs (12 atoms, 128 k-points): 14 to 27 s each on 4 vCPUs (AMD EPYC), summing to 5.6 min.", "r²SCAN single point, 36 runs (24 atoms, 64 k-points): 10 to 20 s each on 16 vCPUs (AMD EPYC), summing to 7.9 min.", "r²SCAN DFPT permittivity and Born charges with their ground state (12 atoms, 5×5×5 k-mesh, further k-points of its own for the field's response): 11 s on 16 vCPUs (AMD EPYC).", "phonopy, phonon spectrum and thermal properties from given force constants (12 atoms): 4 s on 4 vCPUs (AMD EPYC).", "phonopy, phonon density of states from given force constants (12 atoms): 3 s on 4 vCPUs (AMD EPYC).", "phonopy, phonon dispersion from given force constants (12 atoms): 2 s on 4 vCPUs (AMD EPYC).", "Together these used 2.5 vCPU-hours."]}}